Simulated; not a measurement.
{"formula": "BaGdO3", "space_group": "R-3c", "property": "phonon spectrum", "method": {"name": "harmonic phonons by finite displacements in r²SCAN", "program": "Our DFT code for the forces and phonopy 4.13 for the interpolation, with our own scripts for the force constants and sums", "known_error": "In our tests of r²SCAN, 11 of 136 crystals with a measured structure had an imaginary mode, and in 7 crystals whose lowest mode was at 20i to 73i cm⁻¹, VASP's lay within 9 cm⁻¹ of it."}, "notes": ["The force constants are from frozen waves at 4 distinct wavevectors, on a superlattice that is at least 12 Å across. The softest waves were calculated again with more k-points.", "The electrons are smeared by 0.15 eV, which weakens any anomaly that comes from the Fermi surface.", "The zone's boundary is listed only where a wave doubles the cell.", "The k-points can move a metal's low modes far: in our tests a denser mesh raised one by half in one metal, and made a large imaginary one real in another.", "The dispersion's lines are in the reciprocal axes of the conventional cell, and run from Γ up to the wave that doubles the primitive cell. A point with * is interpolated, which is least sure for the lowest branches, and can make a real mode imaginary. A mode with * that lies below the lowest calculated one may be the interpolation's own error.", "A negative frequency is an imaginary one.", "Wavevectors q are in the reciprocal axes of the conventional cell.", "The remaining notes are on the crystal's structure and ground state.", "Without a U, r²SCAN can turn an insulating oxide or halide with moments into a metal.", "r²SCAN can choose the wrong magnetic order in a metal."], "caution": "Some of these results are doubtful; see the notes after them.", "values": {"has_imaginary_modes": null, "most_imaginary_frequency_cm-1": null, "most_imaginary_at": null, "highest_frequency_cm-1": null, "optical_frequencies_at_gamma_cm-1": null, "frequencies_at_zone_boundary_cm-1": null, "dispersion_cm-1": null, "density_of_states": null, "mean_frequency_cm-1": null, "zero_point_energy_meV_per_atom": null, "vibrational_entropy_J_per_K_mol_atoms": null, "isochoric_heat_capacity_J_per_K_mol_atoms": null}, "structure": {"cell": {"a": 6.223, "c": 14.969}, "sites": [["Ba", "6a", 0, 0, 0.25], ["Gd", "6b", 0, 0, 0], ["O", "18e", 0.4358, 0, 0.25]], "relaxed_in": "r²SCAN", "starting_structure": "a calculated one from the Alexandria database"}, "ground_state": {"method": "r²SCAN", "program": "our DFT code", "energy_above_hull_meV_per_atom": 122, "magnetic_order": "ferromagnetic"}, "notes_on_the_results": {"notes": ["There are imaginary modes at 1 of the 4 wavevectors that were calculated. The lowest calculated mode is 33i cm⁻¹ at Γ. It has 81% of its kinetic energy on O and 19% on Ba. O moves furthest. So in r²SCAN the crystal would distort at 0 K, but that functional can invent such a mode in a magnetic metal. In our test it gave a stable ferromagnet (hcp Co) a mode of about 250i cm⁻¹ in two codes, where PBEsol has a real one at 266 cm⁻¹. Only one calculated wavevector has an imaginary mode, and a large one, as in that test. So it may well be invented, and no number here counts as a value.", "The sums over the modes don't count as values, since they need every mode to be real. With every imaginary mode, which is 0.3% of all, taken as a real one of the same size, the sums over the zone give a mean frequency of 216 cm⁻¹, a zero-point energy of 40.2 meV per atom, and at 298 K an entropy of 31.1 and a heat capacity of 22.2 J/(K·mol of atoms). The lowest gap in the spectrum runs from 346 to 404 cm⁻¹.", "It's calculated as a metal, without LO–TO splitting, so if the real crystal has a gap, the top of each band of modes may be too low.", "The forces are those of its calculated ferromagnetic order at 0 K."]}, "run_times": {"this_property": ["Our DFT code, r²SCAN single point, 39 runs (spin-polarised): from 26 s (10 atoms, 8×8×8 k-mesh) to 4.1 min (10 atoms, 1,568 k-points) on 16 vCPUs (AMD EPYC), summing to 60 min.", "phonopy, phonon spectrum and thermal properties from given force constants (10 atoms): 1 s on 4 vCPUs (AMD EPYC).", "phonopy, phonon density of states from given force constants (10 atoms): 1 s on 4 vCPUs (AMD EPYC).", "phonopy, phonon dispersion from given force constants (10 atoms): 1 s on 4 vCPUs (AMD EPYC).", "Together these used 16 vCPU-hours."]}}